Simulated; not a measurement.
{"series": "Single impacts of Ar on Si(111), with one OH on each top Si atom, along the normal, aimed at point 1 of an evenly scattered sequence", "what_changes": "the impact's energy", "about": "These values are gathered from the members' own records, and the series may have further members that aren't given here. A pair of members is compared in the methods that have both. The methods disagree on it if two put it in opposite orders, each by more than any stated margin, and it's otherwise too close to tell if one is within that margin. Signs are counted likewise. A percentage is null where the mean size is within the margin. Agreement between methods doesn't show that they're right.", "quantities": [{"quantity": "the share of its energy that the projectile takes away, in %", "methods_and_checks": ["Each value is from one trajectory of a neutral atom into a slab at rest, by Born–Oppenheimer dynamics in VASP in the functional that is named. It hasn't been checked against measurements. The periodic cells are small, which can change what leaves and the damage. Such cells were tested against much larger ones with Ar, on a learned potential. Where either cell lost an atom off its top, both lost as many in about 70%. The counts of broken bonds differed by 28% of their mean. Bonds are judged by distance."], "members": [{"member": "25 eV", "note": "In r²SCAN: The Ar is still trapped at the end, and once relaxed lies 1.4 Å beneath the host's top, 2.53 Å from the nearest Si. Nothing leaves within 591 fs. Once relaxed, the slab's remaining atoms are within 0.8 Å of their places, and no bond between them is broken or new. Its own record lists a doubt.", "r²SCAN": 0.0}, {"member": "50 eV", "note": "In r²SCAN: The Ar hasn't left by the end, when it's 4.0 Å beneath the host's top, with 0.2 eV of kinetic energy. Knocked out through the back: Si. The impact reaches the slab's back, so the slab wasn't relaxed. Its own record lists a doubt.", "r²SCAN": 0.0}]}, {"quantity": "the projectile's greatest depth beneath the host's highest atom, in Å", "methods_and_checks": ["Each value is from one trajectory of a neutral atom into a slab at rest, by Born–Oppenheimer dynamics in VASP in the functional that is named. It hasn't been checked against measurements."], "members": [{"member": "25 eV", "note": "Its own record lists a doubt.", "r²SCAN": 2.49}, {"member": "50 eV", "note": "Its own record lists a doubt.", "r²SCAN": 5.07}]}, {"quantity": "the greatest kinetic energy of any of the slab's atoms, in eV", "methods_and_checks": ["Each value is from one trajectory of a neutral atom into a slab at rest, by Born–Oppenheimer dynamics in VASP in the functional that is named. It hasn't been checked against measurements."], "members": [{"member": "25 eV", "note": "Its own record lists a doubt.", "r²SCAN": 3.15}, {"member": "50 eV", "note": "Its own record lists a doubt.", "r²SCAN": 15.65}]}, {"quantity": "the potential energy at the step with the greatest force on the projectile, in eV", "methods_and_checks": ["Single points in VASP on structures from one r²SCAN trajectory for each member, counted from the slab at rest and the projectile far away. All the methods share those structures, and what an impact leaves is partly chance, so their agreement doesn't make a jump between members a trend. No such energy has been checked against a measurement."], "members": [{"member": "25 eV", "note": "Its own record lists a doubt.", "r²SCAN": 18.18, "r²SCAN+rVV10": 17.88, "PBEsol": 16.42, "RPBE": 18.48, "HSE06": 18.46}, {"member": "50 eV", "note": "Its own record lists a doubt.", "r²SCAN": 26.69, "r²SCAN+rVV10": 26.43, "PBEsol": 25.16, "RPBE": 27.4}], "agreement": {"margin": 0.2, "all methods": {"on_each_member's_sign": {"agree": 2, "disagree": 0}, "on_each_pair's_order": {"agree": 1, "disagree": 0}}, "r²SCAN+rVV10 against r²SCAN": {"on_each_member's_sign": {"agree": 2, "disagree": 0}, "on_each_pair's_order": {"agree": 1, "disagree": 0}, "mean_difference": -0.28, "mean_absolute_difference_as_percent_of_the_mean_size": 1.2, "mean_absolute_difference_in_changes_between_members_as_percent_of_their_mean_size": 0.5}, "PBEsol against r²SCAN": {"on_each_member's_sign": {"agree": 2, "disagree": 0}, "on_each_pair's_order": {"agree": 1, "disagree": 0}, "mean_difference": -1.64, "mean_absolute_difference_as_percent_of_the_mean_size": 7.3, "mean_absolute_difference_in_changes_between_members_as_percent_of_their_mean_size": 2.7}, "RPBE against r²SCAN": {"on_each_member's_sign": {"agree": 2, "disagree": 0}, "on_each_pair's_order": {"agree": 1, "disagree": 0}, "mean_difference": 0.505, "mean_absolute_difference_as_percent_of_the_mean_size": 2.3, "mean_absolute_difference_in_changes_between_members_as_percent_of_their_mean_size": 4.8}}}]}